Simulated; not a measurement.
{"material": "amorphous SiO₂/largely crystalline HfO₂ with an oxide layer of 75% Sc and 25% Zr", "family": "dipole layers between amorphous silica and largely crystalline hafnia", "design": {"dopant": "Sc", "codopant": "Zr", "share": 25}, "added_cations_1e14_per_cm2": {"Sc": 5.44, "Zr": 1.81}, "method": "Learned potentials made this structure. NEP89 quenched the two films, and PET-MAD relaxed them, and then, with every mass set to 25 u, melted the middle of the stack at 5000 K, held it at 3200 K for 4.5 ps, cooled it to 1400 K in 9 ps and then to 100 K, and relaxed it. r²SCAN at 500 eV (PAW, Γ point, dipole correction) then relaxed it for up to 12 steps, towards 0.12 eV/Å. Atoms tagged 0 stayed where the potentials put them, and those tagged 2 moved as one body. The undoped stacks' and crystalline oxides' values were calculated beforehand in the DFT code, with the same PAW files. A threshold shift is the vacuum step of a blank, which is the same stack with a layer of HfO₂, less this stack's.", "check_against_measurements": "This method missed its check: for six elements, differences between mean shifts were 0.32 V off, where 0.25 was allowed and predicting no change gives 0.44. That supports a large change's direction, and not its size. The other quantities are unchecked. Measured with Sc alone, in other stacks: −0.05 V for a whole film of its oxide, with fixed charge taken out (Adachi et al., ECS Transactions 11(4), 157, 2007). No measured shift was compared for Zr.", "limits": "There is no silicon channel, gate metal or fixed charge, and the layer was put at the interface by hand. The potentials have no explicit long-range electrostatics. PET-MAD's energies favour large dipoles more than r²SCAN's do, so it probably exaggerates differences between layers. The slab's free faces can set its gap. The melt's height is fixed by an assumed volume for each oxide, which the added thickness mostly repeats.", "note": "This is one small glass. Its step scatters from glass to glass by 0.6 to 1.2 V, depending on the layer, so only the mean of many is a prediction. A state's shares are as the DFT code divides it among the atoms, and another division would give other shares.", "zero_of_the_shifts": "The blank only adds HfO₂ to HfO₂, which should shift nothing, yet its vacuum step lies 0.26 ± 0.05 V from that of the stack with no layer, for an unknown cause. So the zero of these shifts is unsure by about that much, and those from the blank were mostly more negative than the measured ones. This layer's mean shift is negative from the blank and positive from the stack with no layer, so the calculation doesn't show which way it moves a threshold.", "threshold_shift_of_all_cells_V": {"mean": -0.124, "standard_error": 0.065, "cells": 127, "mean_from_the_stack_with_no_layer": 0.14}, "r2SCAN": {"vacuum_step_hafnia_less_silica_eV": -1.246, "slab_gap_eV": 3.433, "highest_filled_state_shares": {"Si": 0.0, "O": 0.94, "Hf": 0.06, "Zr": 0.0, "Sc": 0.0}, "lowest_empty_state_shares": {"Si": 0.0, "O": 0.42, "Hf": 0.58, "Zr": 0.0, "Sc": 0.0}, "threshold_shift_V": 0.086, "largest_force_left_eV_per_angstrom": 0.107, "dopants": {"Sc": {"effective_coordination_number": 4.81, "oxygen_bond_angstrom": 2.066, "share_of_its_oxygens_on_Si": 0.54, "share_of_its_oxygens_on_Hf": 0.5}, "Zr": {"effective_coordination_number": 4.86, "oxygen_bond_angstrom": 2.059, "share_of_its_oxygens_on_Si": 0.82, "share_of_its_oxygens_on_Hf": 0.18}}, "Si_O_Si_bridges": 38, "oxygens_on_one_Si": 20, "O_O_bonds": 0}, "structure_from_the_learned_potentials": {"cell_angstrom": [10.5, 10.5, 29.0], "elements": "Si Si O O Si O Si O Si Si O O O O O O Si O O Si O O Si O O O O O Si O O O O Si O O Si Si O O Si O Si Si O O Si Si O O O O O O Si O O O O O O O Si O O Si O Si Si O O Si O O O O O O Hf O Hf O O O Hf O O O O O O O Hf O O Hf O O O Hf O Hf Hf Hf Hf O Hf O Hf Hf O Hf O O O O O Hf O O Hf Hf O O Hf Hf O O O O O O O O O Hf Hf O O O Hf O Hf Hf O O Zr O Sc O O Zr Sc O O O Sc Sc O O O O O Sc Sc", "tags": "010100001110000111011110010011111110011000011100010101100011100111101110222111122111211111221222111121221221211221212112212121111211122211211112111111111111111111111", "positions_angstrom": [[4.026, 0.804, 6.082], [6.146, 0.18, 14.474], [7.85, 9.579, 5.236], [8.715, 4.632, 11.878], [6.425, 9.243, 5.994], [7.815, 1.216, 8.45], [9.622, 6.257, 5.911], [5.628, 2.714, 8.729], [4.726, 8.073, 10.589], [2.821, 4.368, 11.752], [1.908, 0.239, 13.427], [0.784, 2.546, 5.391], [5.471, 4.987, 5.442], [0.204, 5.222, 5.211], [9.85, 6.064, 7.53], [5.718, 7.616, 9.375], [6.96, 2.153, 9.458], [1.847, 9.506, 8.95], [6.724, 6.075, 7.503], [6.548, 6.274, 9.078], [10.241, 4.607, 9.697], [3.532, 4.027, 10.296], [8.723, 4.687, 10.278], [9.876, 7.841, 5.564], [8.093, 5.905, 5.402], [5.056, 9.645, 10.755], [2.8, 4.302, 5.33], [1.184, 4.244, 7.404], [3.544, 5.001, 14.637], [6.436, 1.401, 10.783], [1.425, 6.57, 8.879], [2.257, 1.585, 9.618], [4.038, 1.091, 12.12], [4.65, 4.006, 9.074], [5.656, 5.091, 9.704], [3.598, 0.368, 7.616], [8.024, 10.09, 8.359], [8.807, 4.762, 13.481], [5.133, 7.209, 11.881], [4.524, 2.376, 5.926], [1.084, 0.961, 5.694], [5.212, 10.276, 5.61], [9.383, 9.387, 5.806], [9.758, 9.42, 11.004], [5.592, 1.69, 14.747], [1.884, 5.67, 11.884], [1.238, 4.073, 5.792], [2.177, 0.593, 8.404], [4.113, 4.438, 7.583], [10.213, 0.307, 15.0], [6.049, 7.687, 5.595], [3.14, 7.837, 10.349], [2.629, 0.649, 5.214], [8.562, 9.579, 9.837], [5.442, 0.438, 11.638], [6.734, 9.429, 7.596], [9.28, 9.691, 7.411], [1.032, 0.646, 7.282], [7.938, 3.384, 9.784], [1.31, 8.25, 17.504], [1.941, 3.061, 12.147], [10.432, 10.447, 5.113], [4.257, 4.004, 6.026], [0.165, 0.268, 11.211], [2.108, 5.71, 14.753], [1.676, 8.032, 9.636], [0.379, 8.209, 10.656], [0.467, 5.274, 8.424], [1.03, 9.945, 14.547], [9.021, 8.94, 12.383], [4.804, 9.811, 14.859], [6.55, 6.152, 5.909], [5.475, 9.778, 23.075], [7.94, 8.359, 21.733], [2.925, 9.902, 23.188], [8.963, 0.937, 18.064], [8.861, 8.742, 18.422], [0.192, 1.164, 21.168], [10.188, 2.312, 15.455], [10.448, 9.93, 23.231], [9.776, 1.355, 22.879], [6.48, 8.181, 17.342], [0.202, 8.236, 21.191], [4.038, 3.134, 18.703], [9.543, 4.693, 22.746], [6.709, 6.517, 19.439], [6.603, 10.032, 19.394], [8.876, 4.832, 17.683], [1.451, 1.064, 17.689], [0.248, 4.788, 21.102], [3.036, 6.559, 23.116], [7.964, 4.507, 21.562], [2.386, 2.888, 17.263], [0.54, 3.018, 23.025], [8.409, 6.385, 23.206], [6.696, 9.963, 21.505], [0.061, 2.972, 17.312], [3.956, 3.82, 15.675], [5.394, 4.965, 21.102], [0.079, 4.668, 18.913], [5.504, 1.303, 21.27], [5.162, 8.128, 18.927], [4.18, 8.242, 22.627], [1.869, 3.014, 21.499], [7.599, 10.086, 17.536], [2.692, 8.268, 21.213], [1.581, 9.965, 21.582], [4.079, 9.984, 19.089], [4.231, 1.055, 22.879], [0.114, 1.468, 19.087], [1.454, 6.521, 19.432], [9.602, 8.034, 22.783], [0.349, 6.445, 23.087], [5.39, 8.254, 20.974], [2.77, 4.807, 21.272], [4.19, 6.306, 18.796], [5.757, 1.746, 23.887], [5.37, 4.633, 19.072], [6.403, 4.41, 17.305], [8.627, 2.965, 23.587], [6.906, 6.334, 21.689], [8.126, 6.711, 17.841], [8.015, 0.875, 22.158], [1.476, 3.006, 19.462], [4.299, 4.942, 22.781], [7.997, 2.957, 18.021], [9.508, 6.479, 19.299], [4.67, 6.208, 14.89], [8.822, 7.473, 16.127], [3.456, 3.019, 22.95], [1.139, 9.971, 19.507], [1.722, 4.826, 17.509], [6.468, 1.322, 17.49], [5.528, 6.771, 23.063], [2.71, 1.15, 21.358], [1.663, 6.469, 21.518], [5.117, 1.355, 18.928], [2.226, 9.96, 15.662], [5.988, 4.298, 23.567], [7.241, 4.644, 14.021], [2.584, 9.921, 17.675], [3.902, 8.217, 17.164], [0.14, 8.166, 19.096], [6.817, 2.812, 22.648], [9.839, 3.687, 14.076], [3.964, 4.596, 13.039], [1.964, 1.196, 11.58], [6.791, 7.575, 14.181], [6.334, 3.419, 15.503], [6.528, 2.929, 19.481], [7.373, 10.028, 15.378], [8.694, 8.254, 14.278], [5.305, 8.038, 15.621], [7.987, 6.075, 9.821], [3.798, 1.149, 17.038], [1.794, 2.327, 15.365], [5.856, 6.1, 13.209], [3.424, 1.042, 14.916], [9.36, 3.059, 19.55], [9.444, 6.275, 13.691], [6.413, 0.011, 12.898], [0.551, 8.435, 14.17], [8.156, 2.646, 15.949], [2.526, 6.608, 17.672], [0.975, 6.569, 13.371]]}, "structure_after_r2SCAN": {"cell_angstrom": [10.5, 10.5, 29.0], "elements": "Si Si O O Si O Si O Si Si O O O O O O Si O O Si O O Si O O O O O Si O O O O Si O O Si Si O O Si O Si Si O O Si Si O O O O O O Si O O O O O O O Si O O Si O Si Si O O Si O O O O O O Hf O Hf O O O Hf O O O O O O O Hf O O Hf O O O Hf O Hf Hf Hf Hf O Hf O Hf Hf O Hf O O O O O Hf O O Hf Hf O O Hf Hf O O O O O O O O O Hf Hf O O O Hf O Hf Hf O O Zr O Sc O O Zr Sc O O O Sc Sc O O O O O Sc Sc", "tags": "010100001110000111011110010011111110011000011100010101100011100111101110222111122111211111221222111121221221211221212112212121111211122211211112111111111111111111111", "positions_angstrom": [[4.026, 0.804, 6.082], [6.324, -0.109, 14.291], [7.85, 9.579, 5.236], [8.724, 4.71, 11.832], [6.425, 9.243, 5.994], [7.815, 1.216, 8.45], [9.622, 6.257, 5.911], [5.628, 2.714, 8.729], [4.692, 8.035, 10.612], [2.831, 4.186, 11.712], [2.006, -0.189, 13.103], [0.784, 2.546, 5.391], [5.471, 4.987, 5.442], [0.204, 5.222, 5.211], [9.85, 6.064, 7.53], [5.704, 7.617, 9.394], [6.947, 2.14, 9.454], [1.898, 9.53, 9.004], [6.724, 6.075, 7.503], [6.52, 6.276, 9.071], [10.236, 4.592, 9.676], [3.519, 3.934, 10.247], [8.717, 4.686, 10.236], [9.876, 7.841, 5.564], [8.093, 5.905, 5.402], [4.91, 9.637, 10.729], [2.8, 4.302, 5.33], [1.184, 4.244, 7.404], [3.796, 4.726, 14.525], [6.372, 1.384, 10.753], [1.441, 6.559, 8.847], [2.288, 1.612, 9.59], [4.114, 1.018, 12.3], [4.648, 3.988, 9.058], [5.625, 5.094, 9.714], [3.598, 0.368, 7.616], [8.024, 10.09, 8.359], [8.928, 4.552, 13.427], [5.129, 7.162, 11.893], [4.524, 2.376, 5.926], [1.084, 0.961, 5.694], [5.212, 10.276, 5.61], [9.383, 9.387, 5.806], [9.734, 9.381, 10.94], [5.748, 1.377, 14.582], [1.91, 5.489, 11.924], [1.238, 4.073, 5.792], [2.177, 0.593, 8.404], [4.113, 4.438, 7.583], [10.362, -0.047, 14.742], [6.049, 7.687, 5.595], [3.115, 7.762, 10.355], [2.629, 0.649, 5.214], [8.505, 9.552, 9.829], [5.451, 0.369, 11.622], [6.734, 9.429, 7.596], [9.28, 9.691, 7.411], [1.032, 0.646, 7.282], [7.923, 3.366, 9.808], [1.453, 7.848, 17.175], [1.929, 2.89, 12.089], [10.432, 10.447, 5.113], [4.257, 4.004, 6.026], [0.082, 0.275, 11.127], [2.447, 5.56, 14.875], [1.681, 8.014, 9.616], [0.337, 8.208, 10.532], [0.467, 5.274, 8.424], [1.185, 9.602, 14.303], [9.082, 8.856, 12.327], [4.995, 9.494, 14.629], [6.55, 6.152, 5.909], [5.635, 9.345, 22.773], [8.1, 7.926, 21.43], [3.085, 9.468, 22.886], [9.158, 0.515, 17.728], [8.962, 8.356, 18.479], [0.344, 0.734, 20.865], [10.339, 1.974, 15.18], [10.608, 9.496, 22.929], [9.936, 0.922, 22.576], [6.603, 7.758, 17.095], [0.371, 7.796, 20.9], [4.203, 2.716, 18.435], [9.703, 4.259, 22.443], [6.876, 6.099, 19.176], [6.732, 9.622, 19.108], [9.063, 4.454, 17.35], [1.582, 0.638, 17.349], [0.416, 4.351, 20.8], [3.196, 6.126, 22.814], [8.124, 4.074, 21.259], [2.566, 2.452, 17.008], [0.7, 2.585, 22.723], [8.569, 5.952, 22.904], [6.856, 9.53, 21.203], [0.213, 2.569, 17.02], [4.153, 3.501, 15.512], [5.552, 4.529, 20.8], [0.253, 4.243, 18.612], [5.664, 0.87, 20.967], [5.277, 7.71, 18.644], [4.34, 7.808, 22.324], [2.029, 2.581, 21.197], [7.848, 9.578, 17.305], [2.852, 7.835, 20.91], [1.741, 9.532, 21.28], [4.218, 9.543, 18.797], [4.391, 0.622, 22.577], [0.278, 1.021, 18.782], [1.632, 6.117, 19.119], [9.762, 7.601, 22.481], [0.509, 6.011, 22.785], [5.539, 7.821, 20.68], [2.93, 4.373, 20.969], [4.35, 5.876, 18.43], [5.917, 1.312, 23.585], [5.503, 4.198, 18.783], [6.595, 4.044, 17.062], [8.787, 2.531, 23.285], [7.066, 5.9, 21.386], [8.271, 6.296, 17.647], [8.175, 0.442, 21.855], [1.643, 2.549, 19.156], [4.459, 4.509, 22.478], [8.164, 2.525, 17.726], [9.689, 6.041, 19.025], [5.009, 5.832, 14.68], [8.968, 7.529, 16.131], [3.616, 2.586, 22.648], [1.327, 9.546, 19.205], [1.881, 4.38, 17.263], [6.682, 0.836, 17.205], [5.688, 6.338, 22.761], [2.87, 0.717, 21.056], [1.823, 6.036, 21.216], [5.303, 0.903, 18.593], [2.428, 9.614, 15.342], [6.148, 3.864, 23.265], [7.37, 4.366, 13.908], [2.746, 9.52, 17.363], [4.042, 7.824, 16.851], [0.318, 7.748, 18.808], [6.977, 2.379, 22.345], [10.004, 3.431, 13.84], [4.023, 4.344, 12.909], [1.916, 1.05, 11.479], [7.025, 7.271, 13.971], [6.476, 3.115, 15.266], [6.693, 2.501, 19.169], [7.565, 9.706, 15.124], [8.864, 8.093, 14.183], [5.472, 7.713, 15.373], [7.962, 6.067, 9.804], [3.97, 0.759, 16.801], [1.974, 1.953, 15.066], [6.092, 5.89, 12.936], [3.597, 0.707, 14.516], [9.53, 2.633, 19.233], [9.58, 6.004, 13.836], [6.549, -0.191, 12.701], [0.661, 8.097, 14.006], [8.317, 2.283, 15.65], [2.667, 6.188, 17.276], [1.099, 6.198, 13.531]]}, "run_times": ["melt and quench of 2 cells with the learned potential PET-MAD, 64 runs (165 atoms): 1,986 to 4,777 s each on 4 vCPUs (AMD EPYC, Intel Xeon).", "r²SCAN relaxation, 128 runs (165 atoms): 116 to 967 s each on 16 vCPUs (AMD EPYC, Intel Xeon).", "HSE06 single point, 4 runs (165 atoms): 430 to 681 s each on 16 vCPUs (AMD EPYC)."]}